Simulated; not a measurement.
{"fragment": "Ir", "formula": "Ir", "covered_by": "Si*, 17 in the cell, or 16.5 a nm²", "face": "Ir(111)", "about": "Part of a network of reactions for the thermal atomic layer deposition of Ir on itself. The slab was cut from the crystal at rev-vdW-DF2's lattice (a = 3.859 Å), and is 11.1 Å thick, with its lowest 67% of atoms held. In rev-vdW-DF2's tests of this slab with Cl, CO and an adatom, a finer k-mesh than the energies' moved an energy of adsorption by up to 0.02 eV (1.0%), a wider cell (where the site was the same) by 0.05 eV (2.3%), and more held layers by 0.06 eV (2.9%), where the percentages are of those energies' mean size.", "method": "Plane-wave PAW DFT in our DFT code. rev-vdW-DF2 made the structures and vibrations, from starts that learned potentials proposed, and r²SCAN+rVV10, optB88-vdW and RPBE are single points on those structures. optB88-vdW is close kin to rev-vdW-DF2, so their agreement shows little. RPBE has no dispersion, so it binds large fragments too weakly, to the slab and to each other. A star marks what is adsorbed. Energies are electronic, with no zero-point energy unless they say so. PET-MAD ran with D3 dispersion. The slab is Ir96, with its lowest 64 atoms held, in a cell of 1.03 nm² by 27.5 Å, with a dipole correction. Its k-mesh is 2×2 shifted for structures and 3×3 shifted for energies, which are extrapolated from a Gaussian smearing of 0.2 eV. Each energy had a search for lower electronic states. rev-vdW-DF2's also tested for a magnet, and the other methods have spin only where it found one. In a bond or a structure the slab's atoms are marked (s) and the layer's (l), and z is from the slab's highest atom under the layer alone. Atoms count as bonded within 1.22 times the sum of their covalent radii plus 0.1 Å, and hollows of different stacking aren't told apart. Wavenumbers are with the slab held still, so by the reduced mass the stretch of a bond to one of its atoms is too low, by up to about half where that atom is much the lighter. The layer is held still too, so the stretch of a heavy atom's bond to one of its light atoms can be several times too low. The layer serves as the surface. Its atoms stay near their places in the lowest arrangement found in which all touch the slab, and none of the slab's moves by over about 1.8 Å. Each energy is taken against that layer alone. Whatever the equation names is added to the whole layer. Whether such a layer would form, or last at a process's temperature, isn't tested here.", "the_layer_alone_in_rev-vdW-DF2": {"copies_by_their_bonds": {"Si to 3 Ir": 10, "Si to 2 Ir": 3, "Si to 1 Ir": 2, "no bond to the slab": 1, "Si to 4 Ir": 1}, "contacts_of_bonding_length_between_copies": {"Si–Si": 34}}, "known_errors": ["Against 9 binding energies of H, O and small molecules on Ru, Rh and Ir, derived from measurements, the mean absolute error was 0.33 eV (29% of the mean size) in rev-vdW-DF2, 0.49 (43%) in r²SCAN+rVV10, 0.33 (29%) in optB88-vdW and 0.29 (25%) in RPBE. In rev-vdW-DF2, all of them were too strong. RPBE's error is mostly that of NH₃ and two alkanes, which it binds too weakly or not at all. In rev-vdW-DF2, 7 differences between them of over 0.2 eV (0.61 on average) were 25% off, and 100% had the right sign. So rev-vdW-DF2 missed our pass mark (0.2 eV and 25%, with differences under 50% off and 85% right in sign). Trends between faces are barely tested. No measured case had a halogen, a precursor or a large ligand, or was on Mo or a compound.", "That check is of clean faces. Among spectators only two values were checked, water's binding among O on Ru and CO's barrier to burning among O on Rh (with 0.44 of a layer, against the measured 0.5), and the mean absolute error was 0.18 eV (20% of the mean size) in rev-vdW-DF2, 0.33 (37%) in r²SCAN+rVV10, 0.18 (21%) in optB88-vdW and 0.27 (30%) in RPBE. These are too few for a pass.", "A lower arrangement may exist. A fragment that is no step's reactant has seldom had such a start.", "Of 161 random states and tops on covered faces, a search twice as long from another seed found one lower by over 0.1 eV for 29 (18%), by 1.12 eV at most, and only a higher one for 25. It found one for 1 of the 2 that had none.", "In 14 random cases with no spin in the narrower cells, VASP's r²SCAN+rVV10 gave the saddles' heights over their two ends within 0.008 eV of this program's on average (1.0% of their mean size), and 0.04 eV at worst."], "search": "The learned potential PET-MAD relaxed 32 starts. Another learned potential relaxed the lowest again, with more starts. DFT relaxed 3 of the proposed structures.", "reaction": "Ir(solid) → Ir*", "its_energy_eV": {"covered": {"rev-vdW-DF2": -0.76, "r²SCAN+rVV10": -0.86, "optB88-vdW": -0.84, "RPBE": -0.97, "range": "0.21 eV, 24% of their mean size (0.10 eV without RPBE)", "signs": "agree"}, "clean": {"rev-vdW-DF2": 1.83, "r²SCAN+rVV10": 1.93, "optB88-vdW": 1.73, "RPBE": 1.72}}, "rise_from_the_clean_face_eV": {"rev-vdW-DF2": -2.59, "r²SCAN+rVV10": -2.8, "optB88-vdW": -2.57, "RPBE": -2.68, "range": "0.23 eV, 9% of their mean size (0.23 eV without RPBE)", "signs": "agree"}, "in_rev-vdW-DF2": {"bonded": "Ir to 5 Si", "bonded_on_the_clean_face": "Ir to 3 Ir", "bonds_to_the_slab_Å": {"Ir1–Si(l)": [2.31, 2.33, 2.4, 2.42, 2.43]}, "bader_charge_e": -1.61, "work_function_eV": {"the_layer_alone": 4.68, "with_it": 4.82}, "wavenumbers_cm-1": "126 131 144", "structure_Å": "Ir1 0.00 0.00 3.05; Si(l) 0.82 -1.83 1.72; Si(l) 1.72 0.68 1.64; Si(l) -1.70 -1.40 2.02; Si(l) 0.29 2.35 3.55; Si(l) -1.53 1.13 1.73"}, "doubts": ["Some of these results are doubtful; see the notes after them."], "notes_on_the_results": {"doubts": ["Ir* moves an atom of the slab or the layer by 0.79 Å, so it doesn't simply lie on the face as that was cut.", "The layer itself may not last. In rev-vdW-DF2 a structure of it in which a copy rose out of contact with the slab lay 0.70 eV lower, and was set aside."]}, "run_times": ["a search for a fragment's layers with the learned potential PET-MAD (114 atoms): 1,962 s on 16 vCPUs (AMD EPYC).", "anneals by molecular dynamics, and relaxations with a learned potential, and not DFT (113 atoms): 117 s on one shared H100.", "relaxations with a learned potential, and not DFT, 2 runs (113 to 114 atoms): 1 to 7 s each on one shared H100.", "rev-vdW-DF2 relaxation of a slab in our DFT code, 8 runs (113 to 114 atoms): 109 to 543 s each on 16 vCPUs (AMD EPYC, Intel Xeon).", "rev-vdW-DF2 single point on a slab in our DFT code, with a search for lower electronic states, 3 runs (113 to 114 atoms): 45 to 713 s each on 16 vCPUs (AMD EPYC).", "a search for a fragment's poses with the learned potential PET-MAD (114 atoms): 164 s on 16 vCPUs (AMD EPYC).", "r²SCAN+rVV10 single point on a slab in our DFT code, with a search for lower electronic states, 2 runs (113 to 114 atoms): 348 to 750 s each on 16 vCPUs (AMD EPYC, Intel Xeon).", "optB88-vdW single point on a slab in our DFT code, with a search for lower electronic states, 2 runs (113 to 114 atoms): 93 to 105 s each on 16 vCPUs (AMD EPYC).", "RPBE single point on a slab in our DFT code, with a search for lower electronic states, 2 runs (113 to 114 atoms): 73 to 194 s each on 16 vCPUs (AMD EPYC, Intel Xeon).", "rev-vdW-DF2 force constants of an adsorbate by finite differences in our DFT code (114 atoms): 237 s on 16 vCPUs (Intel Xeon)."]}